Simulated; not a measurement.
{"formula": "K2Cr2SnS6", "space_group": "C2/m", "property": "electric field gradients and quadrupole couplings", "method": {"name": "r²SCAN", "program": "dft", "known_error": "In our tests on 74 crystals, none a known magnet or with a U, 83 quadrupole couplings lay typically 10% from the measured ones, but small ones can be far off, and in four salts with nearly degenerate d orbitals Fe's Mössbauer splittings were mostly 1.6 to 3 times too large."}, "notes": ["The gradients are for atoms at rest. Vzz is the tensor's principal value of largest size. A coupling is the size of eQVzz/h, for the isotope's tabulated quadrupole moment Q (Stone, IAEA, INDC(NDS)-0833, 2021). A site's number counts its element's sites in the structure's order.", "Spin–orbit coupling is left out, which can move the gradients at and beside Sn. In our tests it moved some heavy elements' by next to nothing, and Bi's in Bi₂Se₃ by over half.", "The gradients are those of the magnetic state, whose order, uneven filling of the orbitals or slight distortion can give a site a gradient or an asymmetry that the structure's symmetry forbids. Where it makes a site's atoms differ, the largest is given. An NQR line leaves out the hyperfine field of that order, which would split it.", "The remaining notes are on the crystal's structure and ground state.", "r²SCAN can choose the wrong magnetic order, or give one to a crystal that really has none."], "caution": "The crystal's structure or ground state is in some doubt; see the notes after the results.", "values": {"sites": {"K": {"Vzz_1e21_V_per_m2": -2.75, "asymmetry": 0.13, "Vzz_axis": "at 40° to its shortest bond (to S)", "isotope": "39K", "quadrupole_coupling_size_MHz": 4.01, "highest_NQR_line_MHz": 2.01}, "Cr": {"Vzz_1e21_V_per_m2": 0.4, "asymmetry": 0.46, "isotope": "53Cr", "quadrupole_coupling_size_MHz": 1.45, "highest_NQR_line_MHz": 0.75}, "Sn": {"Vzz_1e21_V_per_m2": -2.57, "asymmetry": 0.7}, "S1": {"Vzz_1e21_V_per_m2": 5.08, "asymmetry": 0.6, "isotope": "33S", "quadrupole_coupling_size_MHz": 8.52, "highest_NQR_line_MHz": 4.51}, "S2": {"Vzz_1e21_V_per_m2": 4.33, "asymmetry": 0.77, "isotope": "33S", "quadrupole_coupling_size_MHz": 7.27, "highest_NQR_line_MHz": 3.98}}}, "structure": {"cell": {"a": 6.255, "b": 10.884, "c": 7.7, "beta": 105.17}, "sites": [["K", "4g", 0, 0.1641, 0], ["Cr", "4h", 0, 0.3329, 0.5], ["Sn", "2c", 0, 0, 0.5], ["S", "4i", 0.289, 0, 0.3185], ["S", "8j", 0.2321, 0.1742, 0.6794]], "relaxed_in": "r²SCAN", "starting_structure": "a calculated one from the Alexandria database"}, "ground_state": {"method": "r²SCAN", "program": "dft", "energy_above_hull_meV_per_atom": 0, "magnetic_order": "antiferromagnetic"}, "notes_on_the_results": {"notes": ["The remaining notes are on the crystal's structure and ground state.", "Without a U, the gap in r²SCAN of a compound with moments on an open d shell can be several times too narrow."]}, "run_times": {"this_property": ["r²SCAN single point with electric field gradients (22 atoms, 80 k-points, spin-polarised): 50 s on 16 vCPUs (Intel Xeon)."]}}